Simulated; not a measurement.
{"formula": "Pu(OH)2Cl", "space_group": "P2_1/m", "property": "effective masses", "method": {"name": "r²SCAN without spin–orbit coupling or phonons, as the bare bands' conductivity masses, averaged over each edge's carriers at 300 K", "program": "The DFT code and BoltzTraP2 26.3.1"}, "notes": ["A carrier's mass is the harmonic mean over directions.", "The distance to the next band is the least at one k-point, among the states within 0.1 eV of the edge.", "The moments are held in their order, which a real crystal may have lost at 300 K. Another order, even of nearly the same energy, can halve or double a heavy mass.", "Values are capped at 50 mₑ. A heavier mass is only rough, and the interpolation's noise can make it far too light.", "In reality an actinide's 5f bands are much changed by spin–orbit coupling and by correlation, which are left out, so the figures for any edge that is made of them are only a rough guide.", "The remaining notes are on the crystal's structure and ground state.", "A partly filled 5f shell has several states in r²SCAN, and a calculation can end in one that is up to 0.1 eV per atom above the lowest, with another gap and another ranking of the magnetic orders.", "r²SCAN puts the filled 5f levels of plutonium too high and the empty ones too low, so the real gap may be much wider than r²SCAN's, as it was by 1.5 to 2 eV in our tests of three dioxides.", "The ground state's two gaps alone don't show whether spin–orbit coupling has inverted the bands.", "With spin–orbit coupling a gap in r²SCAN is usually too narrow, unless the bands are inverted, so it needn't be nearer the real one than the gap without.", "r²SCAN can choose the wrong magnetic order, or give one to a crystal that really has none."], "caution": "Some of these results are doubtful; see the notes after them.", "structure": {"cell": {"a": 6.196, "b": 3.901, "c": 6.851, "beta": 113.57}, "sites": [["Pu", "2e", 0.1835, 0.25, 0.3631], ["O", "2e", 0.0779, 0.25, 0.6647], ["O", "2e", 0.6041, 0.25, 0.425], ["H", "2e", 0.2065, 0.25, 0.8036], ["H", "2e", 0.615, 0.25, 0.2882], ["Cl", "2e", 0.7437, 0.25, 0.9447]], "relaxed_in": "r²SCAN", "starting_structure": "a calculated one from the Open Quantum Materials Database"}, "values": {"electron_mass_mₑ": 6.7, "electron_masses_by_direction_mₑ": {"along b": 2.7, "along c": 12, "normal to the bc plane": "over 50"}, "electron_density_of_states_mass_mₑ": 6.4, "effective_density_of_conduction_states_at_300_K_per_cm3": 4.1e+20, "distance_to_the_next_conduction_band_of_its_spin_eV": 0.1, "hole_mass_mₑ": "over 50", "hole_masses_by_direction_mₑ": {"along b": 36, "along c": "over 50", "normal to the bc plane": "over 50"}, "hole_density_of_states_mass_mₑ": 26, "effective_density_of_valence_states_at_300_K_per_cm3": 3.3e+21, "distance_to_the_next_valence_band_of_its_spin_eV": 0.0}, "ground_state": {"method": "r²SCAN", "program": "dft", "energy_above_hull_meV_per_atom": 0, "magnetic_order": "antiferromagnetic", "kind_of_order_is_decided_in_this_method": false}, "notes_on_the_results": {"notes": ["Electrons: 2.74 mₑ along b, 12.5 along c and 3400 normal to the bc plane, with a harmonic mean of 6.74. Their density-of-states mass, with all bands and valleys, is 6.45 mₑ. At the edge's own wavevector, the next band of its spin lies 0.14 eV higher. Among the states within 0.1 eV of the edge, that vertical distance falls to about 0.10 eV.", "Holes: 35.6 mₑ along b, 86 along c and 3200 normal to the bc plane, with a harmonic mean of 75. Their density-of-states mass, with all bands and valleys, is 26.0 mₑ. At the edge's own wavevector, the next band of its spin lies 0.05 eV lower. Among the states within 0.1 eV of the edge, that vertical distance falls to zero.", "The gap of these bands, 0.77 eV, is well under HSE06's, 3.29, so their edges may be other states than the real ones, or have other shapes.", "The magnetic cell is twice as large as the crystal's primitive cell. That folds the bands, so the next band can be the same one, brought from another wavevector.", "The remaining notes are on the crystal's structure and ground state.", "The ground state's moments on plutonium are the spins alone, without the orbital moments that spin–orbit coupling brings. The real moments on plutonium, and their order, may be quite different, or they may vanish.", "The magnetic order is undecided, since the lowest states are too close to rank with confidence.", "The gap depends on the order: in r²SCAN and on the same k-points, another state, with a net moment of 5.0 μB per formula unit, has a gap that is 0.12 eV narrower."], "on_the_method": {"known_error": "We have no test on magnets or on bands as narrow as its electrons' and holes', whose masses depend strongly on the functional, and whose real carriers often hop as small polarons."}}, "run_times": {"this_property": ["r²SCAN single point with band energies, 6 runs (24 atoms, 144 k-points, spin-polarised): from 95 s (bands at 56 k-points) to 4.5 min (bands at 320 k-points) on 16 vCPUs (Intel Xeon), summing to 17 min.", "BoltzTraP2, band interpolation and Boltzmann transport (24 atoms, 20 bands, 145 irreducible k-points): 8 s on 4 vCPUs (Intel Xeon).", "Together these used 4.7 vCPU-hours."]}}